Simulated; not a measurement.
{"formula": "PdCr6S8", "space_group": "R-3", "property": "Bader charges", "method": {"name": "r²SCAN, with Bader's analysis of the density", "program": "our DFT code", "known_error": "In our tests on over 100 crystals, our DFT code's and VASP's mean charges of an element differed by 0.01 e in the median, and by about 0.3 e at most, in perchlorates, where our DFT code's match a calculation with all the electrons."}, "notes": ["Sites are numbered by element in the order of the structure's list, and are given only where an element's atoms differ by 0.05 e or more.", "A Bader charge is not an oxidation state: in a salt it's usually smaller, and in an alloy it also counts how the atoms share the space.", "Our own script averages the atoms' charges, and gives any maximum of the density on a bond between two like atoms of a non-metal or metalloid to those atoms.", "The remaining notes are on the crystal's structure and ground state.", "r²SCAN can choose the wrong magnetic order, or give one to a crystal that really has none."], "caution": "The crystal's structure or ground state is in some doubt; see the notes after the results.", "values": {"mean_charges_e": {"Pd": 0.25, "Cr": 1.23, "S": -0.95}, "charges_of_unlike_sites_e": {"S1": -0.86, "S2": -0.98}, "mean_basin_volumes_Å3": {"Pd": 22.5, "Cr": 10.3, "S": 23.1}}, "structure": {"cell": {"a": 9.531, "c": 10.254}, "sites": [["Pd", "3a", 0, 0, 0], ["Cr", "18f", 0.0167, 0.1865, 0.3801], ["S", "6c", 0, 0, 0.224], ["S", "18f", 0.0369, 0.4018, 0.2598]], "relaxed_in": "r²SCAN", "starting_structure": "a calculated one from the Alexandria database"}, "ground_state": {"method": "r²SCAN", "program": "our DFT code", "energy_above_hull_meV_per_atom": 149, "magnetic_order": "antiferromagnetic"}, "notes_on_the_results": {"notes": ["The remaining notes are on the crystal's structure and ground state.", "Calculated moments can open a gap as narrow as this crystal's in one that is really a metal, as r²SCAN's do in TaSe₂, though a real gap may also be wider."]}, "run_times": {"this_property": ["Our DFT code, r²SCAN single point with Bader charges (15 atoms, 160 k-points, spin-polarised): 33 s on 16 vCPUs (AMD EPYC)."]}}